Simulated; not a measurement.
{"formula": "C15H12ClF2N3O3", "space_group": "P-1", "property": "band gap", "method": {"name": "HSE06, without phonons or spin–orbit coupling, but for the values that name the coupling", "program": "dft", "known_error": ""}, "notes": ["Coordinates of k are in the reciprocal axes of the conventional cell."], "values": {"band_gap_eV": 2.42, "gap_type": "indirect, but nearly direct", "valence_top_at": "zone-boundary point k = (0, 0, 0.5)", "conduction_bottom_at": "zone-boundary point k = (0, 0.5, −0.5)", "least_direct_gap_eV": 2.45, "least_direct_gap_at": "zone-boundary point k = (0.5, 0.5, −0.5)", "band_gap_with_spin_orbit_eV": 2.42}, "structure": {"cell": {"a": 8.503, "b": 9.258, "c": 9.911, "alpha": 115.69, "beta": 101.83, "gamma": 97.21}, "sites": [["C", "2i", 0.0259, 0.2781, 0.0028], ["C", "2i", 0.0994, 0.9689, 0.245], ["C", "2i", 0.1046, 0.2521, 0.7687], ["C", "2i", 0.1758, 0.5068, 0.2603], ["C", "2i", 0.2046, 0.4234, 0.8616], ["C", "2i", 0.2305, 0.503, 0.0261], ["C", "2i", 0.2384, 0.455, 0.6263], ["C", "2i", 0.2875, 0.5079, 0.8002], ["C", "2i", 0.3453, 0.0535, 0.8763], ["C", "2i", 0.3427, 0.913, 0.5638], ["C", "2i", 0.3533, 0.1264, 0.0356], ["C", "2i", 0.4147, 0.6537, 0.9027], ["C", "2i", 0.4285, 0.7199, 0.0662], ["C", "2i", 0.4527, 0.1276, 0.8249], ["C", "2i", 0.4712, 0.2671, 0.1449], ["H", "2i", 0.0584, 0.0461, 0.1939], ["H", "2i", 0.0937, 0.0194, 0.3646], ["H", "2i", 0.0968, 0.4286, 0.2877], ["H", "2i", 0.1516, 0.6293, 0.3046], ["H", "2i", 0.2255, 0.9613, 0.241], ["H", "2i", 0.2146, 0.9228, 0.5555], ["H", "2i", 0.2534, 0.9394, 0.7954], ["H", "2i", 0.2639, 0.0667, 0.0706], ["H", "2i", 0.3059, 0.5199, 0.3127], ["H", "2i", 0.3656, 0.8177, 0.5967], ["H", "2i", 0.3684, 0.8844, 0.4531], ["H", "2i", 0.4733, 0.3191, 0.2661], ["O", "2i", 0.0551, 0.7849, 0.9394], ["O", "2i", 0.1072, 0.1598, 0.6372], ["O", "2i", 0.4557, 0.0677, 0.6758], ["N", "2i", 0.0094, 0.1976, 0.8437], ["N", "2i", 0.1401, 0.4287, 0.0904], ["N", "2i", 0.3331, 0.6475, 0.1235], ["Cl", "2i", 0.3651, 0.3302, 0.5282], ["F", "2i", 0.0789, 0.3763, 0.5524], ["F", "2i", 0.256, 0.5904, 0.6047]], "relaxed_in": "r²SCAN+rVV10", "starting_structure": "a measured one from the Crystallography Open Database"}, "ground_state": {"method": "r²SCAN+rVV10", "program": "dft", "energy_above_hull_meV_per_atom": 287, "band_gap_eV": 1.74, "magnetic_order": "none"}, "notes_on_the_results": {"notes": ["Spin–orbit coupling doesn't change the gap in r²SCAN on this structure, and so is taken not to change HSE06's."]}, "run_times": {"this_property": ["HSE06 single point with band energies (72 atoms, 18 k-points, bands at 6 k-points): 93 s on 32 vCPUs (Intel Xeon).", "r²SCAN single point, 2 runs (72 atoms): 19 s (18 k-points) and 43 s (64 k-points) on 16 vCPUs (Intel Xeon).", "r²SCAN single point with band energies, 2 runs (72 atoms, 18 k-points): 25 s (bands at 38 k-points) and 51 s (bands at 76 k-points) on 16 vCPUs (Intel Xeon).", "r²SCAN+SOC single point with band energies (72 atoms, 18 k-points, with a search for the band edges over many further k-points): 47 s on 16 vCPUs (Intel Xeon).", "Together these used 99 vCPU-minutes.", "Of these, the runs added for a study of the band edges with spin–orbit coupling (methods run: r²SCAN, r²SCAN+SOC) used 49 vCPU-minutes.", "A calculation may also rest on runs that weren't added for it."]}}